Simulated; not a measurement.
{"series": "dissociative adsorption, as the top layers change (reaction: SiH₃CH₃(g) → SiH₂CH₃* + H*; crystal: Si; face: (001)-2×1; cover of the other sites: none; site: the two atoms of one dimer)", "what_changes": "the top layers", "about": "These values are gathered from the members' own records, and the series may have further members that aren't given here. A pair of members is compared in the methods that have both. The methods disagree on it if two put it in opposite orders, each by more than any stated margin, and it's otherwise too close to tell if one is within that margin. Signs are counted likewise. A percentage is null where the mean size is within the margin. Agreement between methods doesn't show that they're right.", "quantities": [{"quantity": "the barrier from the lowest earlier minimum on the surface to the saddle, in eV"}, {"quantity": "the largest rise on the whole way from the reactants to the products, any desorption included, in eV"}, {"quantity": "the saddle's energy from the gas, in eV"}, {"quantity": "the adsorption energy, in eV", "methods_and_checks": ["Plane-wave PAW DFT on slabs in the DFT code, with no zero-point terms. A learned potential proposed the structures, r²SCAN+rVV10 converged them, and any other method is a single point on those. This sort of step missed our check against measurements. Against 3 measured activation energies of hydrides' and HCl's sticking on Si(001) and Ge(001), with zero-point terms added and the lowest of our mechanisms for each, r²SCAN+rVV10 was off by 0.33 eV on average (98% of their mean size), and too low in each. On the same structures the error was 0.26 eV (77%) in HSE06-D3(BJ), 0.21 eV (62%) in rev-vdW-DF2, 0.19 eV (57%) in RPBE. An apparent activation energy of sticking is only a rough measure of the saddle's energy from the gas. RPBE has no dispersion term, so can put a state that dispersion binds, as it does a large adsorbed molecule, far too high. The methods' agreement is therefore also counted without it."], "members": [{"member": "the crystal's own, at the two atoms of one dimer (bare Si and bare Si)", "r²SCAN+rVV10": -0.61, "HSE06-D3(BJ)": -0.73, "rev-vdW-DF2": -0.56, "RPBE": 0.07}, {"member": "with its top layer of Ge, at the two atoms of one dimer (bare Ge and bare Ge)", "r²SCAN+rVV10": -0.52, "HSE06-D3(BJ)": -0.63, "rev-vdW-DF2": -0.45, "RPBE": 0.15}, {"member": "with its top three layers of Ge, at the two atoms of one dimer (bare Ge and bare Ge)", "r²SCAN+rVV10": -0.48, "HSE06-D3(BJ)": -0.58, "rev-vdW-DF2": -0.38, "RPBE": 0.08}, {"member": "with its top two layers of Ge, at the two atoms of one dimer (bare Ge and bare Ge)", "note": "Its own record lists a doubt.", "r²SCAN+rVV10": -0.48, "HSE06-D3(BJ)": -0.58, "rev-vdW-DF2": -0.39, "RPBE": 0.09}], "agreement": {"margin": 0.03, "all methods but RPBE": {"on_each_member's_sign": {"agree": 4, "disagree": 0}, "on_each_pair's_order": {"agree": 5, "disagree": 0, "too_close_to_tell": 1}}, "all methods": {"on_each_member's_sign": {"agree": 0, "disagree": 4}, "on_each_pair's_order": {"agree": 1, "disagree": 2, "too_close_to_tell": 3}}, "HSE06-D3(BJ) against r²SCAN+rVV10": {"on_each_member's_sign": {"agree": 4, "disagree": 0}, "on_each_pair's_order": {"agree": 5, "disagree": 0, "too_close_to_tell": 1}, "mean_difference": -0.107, "mean_absolute_difference_as_percent_of_the_mean_size": 20.6, "mean_absolute_difference_in_changes_between_members_as_percent_of_their_mean_size": 16.3}, "rev-vdW-DF2 against r²SCAN+rVV10": {"on_each_member's_sign": {"agree": 4, "disagree": 0}, "on_each_pair's_order": {"agree": 5, "disagree": 0, "too_close_to_tell": 1}, "mean_difference": 0.0775, "mean_absolute_difference_as_percent_of_the_mean_size": 14.8, "mean_absolute_difference_in_changes_between_members_as_percent_of_their_mean_size": 39.5}, "RPBE against r²SCAN+rVV10": {"on_each_member's_sign": {"agree": 0, "disagree": 4}, "on_each_pair's_order": {"agree": 1, "disagree": 2, "too_close_to_tell": 3}, "mean_difference": 0.62, "mean_absolute_difference_as_percent_of_the_mean_size": 118.7, "mean_absolute_difference_in_changes_between_members_as_percent_of_their_mean_size": 107.0}}}, {"quantity": "the reaction energy, in eV", "methods_and_checks": ["Plane-wave PAW DFT on slabs in the DFT code, with no zero-point terms. A learned potential proposed the structures, r²SCAN+rVV10 converged them, and any other method is a single point on those. This sort of step missed our check against measurements. Against 3 measured activation energies of hydrides' and HCl's sticking on Si(001) and Ge(001), with zero-point terms added and the lowest of our mechanisms for each, r²SCAN+rVV10 was off by 0.33 eV on average (98% of their mean size), and too low in each. On the same structures the error was 0.26 eV (77%) in HSE06-D3(BJ), 0.21 eV (62%) in rev-vdW-DF2, 0.19 eV (57%) in RPBE. An apparent activation energy of sticking is only a rough measure of the saddle's energy from the gas. RPBE has no dispersion term, so can put a state that dispersion binds, as it does a large adsorbed molecule, far too high. The methods' agreement is therefore also counted without it."], "members": [{"member": "the crystal's own, at the two atoms of one dimer (bare Si and bare Si)", "r²SCAN+rVV10": -2.34, "HSE06-D3(BJ)": -2.41, "rev-vdW-DF2": -2.12, "RPBE": -1.67}, {"member": "with its top layer of Ge, at the two atoms of one dimer (bare Ge and bare Ge)", "r²SCAN+rVV10": -1.68, "HSE06-D3(BJ)": -1.77, "rev-vdW-DF2": -1.36, "RPBE": -0.86}, {"member": "with its top three layers of Ge, at the two atoms of one dimer (bare Ge and bare Ge)", "r²SCAN+rVV10": -1.61, "HSE06-D3(BJ)": -1.7, "rev-vdW-DF2": -1.22, "RPBE": -0.73}, {"member": "with its top two layers of Ge, at the two atoms of one dimer (bare Ge and bare Ge)", "note": "Its own record lists a doubt.", "r²SCAN+rVV10": -1.66, "HSE06-D3(BJ)": -1.75, "rev-vdW-DF2": -1.28, "RPBE": -0.72}], "agreement": {"margin": 0.03, "all methods but RPBE": {"on_each_member's_sign": {"agree": 4, "disagree": 0}, "on_each_pair's_order": {"agree": 5, "disagree": 0, "too_close_to_tell": 1}}, "all methods": {"on_each_member's_sign": {"agree": 4, "disagree": 0}, "on_each_pair's_order": {"agree": 4, "disagree": 0, "too_close_to_tell": 2}}, "HSE06-D3(BJ) against r²SCAN+rVV10": {"on_each_member's_sign": {"agree": 4, "disagree": 0}, "on_each_pair's_order": {"agree": 5, "disagree": 0, "too_close_to_tell": 1}, "mean_difference": -0.085, "mean_absolute_difference_as_percent_of_the_mean_size": 4.7, "mean_absolute_difference_in_changes_between_members_as_percent_of_their_mean_size": 2.7}, "rev-vdW-DF2 against r²SCAN+rVV10": {"on_each_member's_sign": {"agree": 4, "disagree": 0}, "on_each_pair's_order": {"agree": 5, "disagree": 0, "too_close_to_tell": 1}, "mean_difference": 0.327, "mean_absolute_difference_as_percent_of_the_mean_size": 18.0, "mean_absolute_difference_in_changes_between_members_as_percent_of_their_mean_size": 25.8}, "RPBE against r²SCAN+rVV10": {"on_each_member's_sign": {"agree": 4, "disagree": 0}, "on_each_pair's_order": {"agree": 4, "disagree": 0, "too_close_to_tell": 2}, "mean_difference": 0.828, "mean_absolute_difference_as_percent_of_the_mean_size": 45.4, "mean_absolute_difference_in_changes_between_members_as_percent_of_their_mean_size": 39.4}}}]}